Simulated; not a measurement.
{"formula": "Sr2VO3(PO4)", "space_group": "Cm", "property": "Pockels effect", "method": {"name": "r²SCAN perturbation theory for χ⁽²⁾, the Raman tensors, the Born charges and the vibrations at Γ, in a clamped cell at 0 K and at low optical frequency", "program": "The DFT code, with our own scripts for combining those by Veithen, Gonze and Ghosez's formula", "known_error": "In our tests on ten bulk crystals with gaps over 1.5 eV in r²SCAN, a main entry was typically 16% from the measured one and 0.6 to 1.3 times it, but three or four times off against films of AlN and GaN, and other entries were rougher."}, "notes": ["r is in Voigt's notation, with x along a, y along b and z normal to both. Symmetry gives the entries that aren't listed, and all change sign in the inverted crystal.", "Each largest value is over all polarisations of the light and directions of the field. The field's sense, which isn't given, is the one that makes r positive, and its parts' signs follow that.", "A field E changes the refractive index n by −n³rE/2.", "The electrons' and the ions' parts are given for the six largest entries only.", "The remaining notes are on the crystal's structure and ground state.", "In our tests on thirteen oxides of pentavalent V, the gap in r²SCAN was from 13% narrower than the measured one to 30% wider, and more often wider."], "values": {"largest_r_pm_per_V": 6.72, "largest_n3r_pm_per_V": 35.3, "largest_n3r_over_the_permittivity_along_the_field_pm_per_V": 4.27, "of_the_largest_r": {"light_polarised": "at θ = 80° from z and φ = 180° from x", "field": "at θ = 73° from z and φ = 180° from x", "electrons_part_pm_per_V": 4.39, "ions_part_pm_per_V": 2.33, "clamped_permittivity_along_the_field": 8.34, "vibrations_that_give_most": [{"frequency_cm-1": 106, "part_pm_per_V": 0.82, "kinetic_energy": "85% on O and 12% on Sr"}, {"frequency_cm-1": 842, "part_pm_per_V": 0.78, "kinetic_energy": "76% on O and 21% on V"}, {"frequency_cm-1": 154, "part_pm_per_V": 0.58, "kinetic_energy": "49% on Sr and 35% on O"}]}, "of_the_largest_n3r_over_the_permittivity": {"light_polarised": "at θ = 81° from z and φ = 180° from x", "field": "at θ = 82° from z and φ = 180° from x", "refractive_index": 1.738, "r_pm_per_V": 6.63, "electrons_part_pm_per_V": 4.39, "ions_part_pm_per_V": 2.24, "clamped_permittivity_along_the_field": 8.14, "vibrations_that_give_most": [{"frequency_cm-1": 106, "part_pm_per_V": 0.81, "kinetic_energy": "85% on O and 12% on Sr"}, {"frequency_cm-1": 842, "part_pm_per_V": 0.68, "kinetic_energy": "76% on O and 21% on V"}]}, "r_pm_per_V": {"r11": -6.22, "r13": 1.98, "r51": 1.16, "r62": 0.55, "r53": -0.22, "r31": 0.21, "r33": -0.21, "r42": 0.19, "r21": 0.12, "r23": -0.03}, "electrons_parts_pm_per_V": {"r11": -4.1, "r13": 0.92, "r51": 0.97, "r62": 0.02, "r53": -0.11, "r31": -0.11}, "ions_parts_pm_per_V": {"r11": -2.11, "r13": 1.06, "r51": 0.19, "r62": 0.53, "r53": -0.11, "r31": 0.32}, "refractive_indices_for_light_polarised": {"along b": 1.7, "at θ = 2° from z and φ = 180° from x": 1.703, "at θ = 88° from z and φ = 0° from x": 1.739}}, "structure": {"cell": {"a": 7.415, "b": 9.676, "c": 4.862, "beta": 100.67}, "sites": [["Sr", "4b", 0, 0.1964, 0], ["V", "2a", 0.2993, 0, 0.5773], ["P", "2a", 0.7253, 0, 0.412], ["O", "2a", 0.1497, 0, 0.2742], ["O", "2a", 0.5287, 0, 0.5021], ["O", "2a", 0.8671, 0, 0.6824], ["O", "4b", 0.2346, 0.3686, 0.2395], ["O", "4b", 0.267, 0.1428, 0.7602]], "relaxed_in": "r²SCAN", "starting_structure": "a calculated one from the Open Quantum Materials Database"}, "ground_state": {"method": "r²SCAN", "program": "dft", "energy_above_hull_meV_per_atom": 37, "magnetic_order": "none"}, "notes_on_the_results": {"notes": ["The electrons' response keeps r²SCAN's own gap, which is about 3.7 eV on its k-mesh, though a mesh can miss the band edges. The cell is clamped, as above its acoustic resonances, so the part that a piezoelectric strain adds is left out.", "The product n³r is largest for about the same light and field as r."]}, "run_times": {"this_property": ["r²SCAN DFPT Raman tensors and χ⁽²⁾ with their ground state (11 atoms, 36 k-points, further k-points of its own for the field's response): 55 s on 16 vCPUs (Intel Xeon).", "r²SCAN DFPT Γ-point phonons, permittivity and Born charges with their ground state (11 atoms, 48 k-points, further k-points of its own for the field's response): 47 s on 16 vCPUs (Intel Xeon).", "Together these used 27 vCPU-minutes."]}}